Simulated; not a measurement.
{"formula": "Pd6Zn2B", "space_group": "Fm-3m", "property": "plasma frequency and Fermi velocity", "method": {"name": "r²SCAN", "program": "The DFT code and BoltzTraP2 26.3.1", "known_error": "In our tests on 28 metals, its plasma frequencies missed the measured ones by 13% in the median and were mostly too high, most of all in the magnets Fe and FeSn, at 1.7 and 2.6 times the measured."}, "notes": ["BoltzTraP2 interpolated the bands from 145 irreducible k-points. The sums over the Fermi surface are at 300 K, without spin–orbit coupling. The plasma frequency is Drude's, unscreened. All electrons are taken to have one mean free path λ, which isn't calculated. Correlations that make electrons heavier are left out."], "values": {"plasma_frequency_eV": 4.46, "rms_fermi_velocity_1e5_m_per_s": 6.42, "resistivity_times_mean_free_path_1e-16_ohm_m2": 17.3}, "structure": {"cell": {"a": 7.966}, "sites": [["Pd", "24e", 0.2561, 0, 0], ["Zn", "8c", 0.25, 0.25, 0.25], ["B", "4a", 0, 0, 0]], "relaxed_in": "r²SCAN", "starting_structure": "a calculated one from the Alexandria database"}, "ground_state": {"method": "r²SCAN", "program": "dft", "energy_above_hull_meV_per_atom": 2, "magnetic_order": "none"}, "notes_on_the_results": {"notes": ["On their own k-mesh, these sums have 0.26 states per eV and atom at the Fermi level."]}, "run_times": {"this_property": ["r²SCAN single point with band energies, 3 runs (9 atoms, 7×7×7 k-mesh): from 9 s (bands at 29 k-points) to 18 s (bands at 145 k-points) on 4 vCPUs (AMD EPYC), summing to 41 s.", "r²SCAN single point with band energies, 2 runs (9 atoms, 7×7×7 k-mesh, bands at 320 k-points): 11 to 12 s each on 16 vCPUs (AMD EPYC).", "BoltzTraP2, band interpolation and Boltzmann transport, 3 runs (9 atoms, 10 bands): from 12 s (145 irreducible k-points) to 14 s (72 irreducible k-points) on 4 vCPUs (AMD EPYC), summing to 39 s.", "Together these used 11 vCPU-minutes."]}}